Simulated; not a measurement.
{"formula": "C2H5CuINS", "space_group": "P31c", "property": "orbital make-up of the electronic states", "method": {"name": "r²SCAN+rVV10, with Löwdin's projections of the states", "program": "our DFT code", "known_error": "In our tests on 61 crystals, our DFT code and VASP agreed within 0.05 eV on a centre and 1 point on a share nine times in ten, but another choice of orbitals often changes a share by 10 to 60% of itself, and typically moves a centre by 0.1 eV, or by 0.3 for an early metal's d and 0.7 for a metal's p."}, "notes": ["Our DFT code projects the states on free atoms' orbitals, made orthogonal by Löwdin's method, and our own script averages over energy, so counts and shares are approximate.", "A shell's centre is the mean energy of the middle 80% of its filled states, over all its element's atoms, and its marks are the means around their 10% and 90% points. Its count includes its share of the bonds, so a formally empty shell has one too.", "Energies are from the valence-band top, and states are counted down to −12 eV. A shell may have gaps between its marks, so its centre is a mean and needn't be a level. Weight in a distant band can pull a mark far out, and the centre too.", "The shares of the highest filled and the lowest empty state are means over any states that are degenerate with them. Those within 0.3 eV can differ, since a flatter band nearby can outweigh that state.", "The rest of the states lies in shells that aren't named, such as most elements' outer s, or in no orbital, as between the atoms. Most metals' empty p shells aren't projected on, so their neighbours' counts and shares take in part of that weight.", "These states are calculated without spin–orbit coupling, which would split I 5p.", "The remaining notes are on the crystal's structure and ground state.", "r²SCAN binds monovalent Cu in halides too weakly against divalent Cu and the metal, by 0.3 to 0.5 eV for each Cu atom in our tests against measurement. So it makes the real CuCl, CuBr and CuI unstable, and halides with less Cu too stable.", "r²SCAN+rVV10 puts Cu's and Ag's filled d levels too high, so such a compound's gap is typically 0.6 to 1.1 eV too narrow, and can close."], "caution": "Some of these results are doubtful; see the notes after them.", "values": {"filled_shells": {"N 2p": {"electrons_per_atom": 3.9, "centre_eV": -7.73, "lower_mark_eV": -11.3, "upper_mark_eV": -3.0}, "H 1s": {"electrons_per_atom": 0.6, "centre_eV": -7.21, "lower_mark_eV": -10.8, "upper_mark_eV": -4.7}, "Cu 3d": {"electrons_per_atom": 9.8, "centre_eV": -1.47, "lower_mark_eV": -3.2, "upper_mark_eV": -0.4}, "C 2p": {"electrons_per_atom": 2.7, "centre_eV": -6.41, "lower_mark_eV": -8.8, "upper_mark_eV": -4.5}, "S 3p": {"electrons_per_atom": 4.4, "centre_eV": -3.9, "lower_mark_eV": -7.3, "upper_mark_eV": -0.8}, "I 5p": {"electrons_per_atom": 5.6, "centre_eV": -2.3, "lower_mark_eV": -3.9, "upper_mark_eV": -0.5}}, "shares_within_0.3_eV_of_the_valence_band_top_percent": {"Cu 3d": 51, "I 5p": 27, "S 3p": 14, "C 2p": 2, "N 2p": 2, "the rest": 3}, "shares_within_0.3_eV_of_the_conduction_band_bottom_percent": {"C 2p": 43, "N 2p": 21, "S 3p": 11, "H 1s": 7, "Cu 3d": 2, "I 5p": 1, "the rest": 14}, "shares_of_the_highest_filled_state_percent": {"Cu 3d": 43, "I 5p": 41, "S 3p": 6, "C 2p": 5, "N 2p": 4, "the rest": 2}, "shares_of_the_lowest_empty_state_percent": {"C 2p": 42, "N 2p": 21, "S 3p": 10, "H 1s": 8, "Cu 3d": 2, "the rest": 16}}, "structure": {"cell": {"a": 11.667, "c": 7.95}, "sites": [["N", "6c", 0.0101, 0.2534, 0], ["H", "6c", 0.0737, 0.2379, 0.4873], ["H", "6c", 0.099, 0.2605, -0.0255], ["H", "6c", 0.1181, 0.5596, 0.9544], ["H", "6c", 0.1425, 0.5293, 0.1647], ["H", "6c", 0.2114, 0.4795, 0.9989], ["Cu", "6c", 0.1421, 0.6833, 0.546], ["C", "6c", 0.0025, 0.3598, 1.0303], ["C", "6c", 0.1271, 0.4896, 1.0368], ["S", "6c", 0.1467, 0.4953, 0.5647], ["I", "6c", -0.0133, 0.698, 0.7875]], "relaxed_in": "r²SCAN+rVV10", "starting_structure": "a measured one from the Crystallography Open Database"}, "ground_state": {"method": "r²SCAN+rVV10", "program": "our DFT code", "energy_above_hull_meV_per_atom": 144, "magnetic_order": "none"}, "notes_on_the_results": {"notes": ["What a shell has below the lowest energy that is counted, as in the 2s bands of N, O and F, is left out, so its count can be short. That limit may run through a band here, so the marks and centres of N 2p and H 1s may depend on it.", "The remaining notes are on the crystal's structure and ground state.", "The crystal's relaxation moved far from the starting structure."]}, "run_times": {"this_property": ["Our DFT code, r²SCAN+rVV10 single point with density of states (66 atoms, 36 k-points, 252-point k-mesh for the density of states): 4.4 min on 16 vCPUs (AMD EPYC)."]}}